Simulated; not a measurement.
{"formula": "PbO2", "space_group": "P4_2/mnm", "property": "a structure, formation energy and energy above competing phases from up to four learned potentials", "method": {"name": "a look by learned potentials, starting from the crystal as relaxed in r²SCAN", "program": "UPET 0.3.1; MACE 0.3.16; ASE 3.30", "run_in": "the learned potential PET-MAD", "as_run": ["Learned potentials relaxed the crystal again, with its symmetry kept, so the structure and all values here come from their relaxations and not from DFT's. They give no moments and no gap. This is PET-MAD's structure."], "in_general": "Up to four learned potentials, and not DFT, relax the crystal, its elements and its likeliest competing phases: PET-MAD 1.6 and PET-OMATPES, which learned r²SCAN, and PET-OMat and MACE-MPA-0, which learned PBE. The first that suits it gives the values. None has dispersion or tells magnetic orders apart. For nine in ten dense, nonmagnetic crystals, volume was within 1% of r²SCAN's, and energy above competing phases within 25 meV per atom. ASE relaxes each structure, and our own scripts compare their energies. A gas is taken as a solid, with a fixed correction to r²SCAN's gas in the potentials that learned that functional."}, "notes": ["potential | learned from | space group | volume (Å³ per atom) | formation energy (eV per atom) | height above the lowest mixture (meV per atom) | height above the formula's lowest other listed structure (meV per atom)", "Fixed settings of the potentials' relaxations of a crystal and its competing phases, unless a run says otherwise: BFGS moves the atoms and the cell together, in steps of up to 0.15 Å, until the forces are under 0.003 eV/Å or ten energies in a row lie within 0.04 meV per atom. It stops after 300 steps, or fewer in a cell of over 20 atoms, and has then settled only if its energy moved by under 2 meV per atom in the last fifth of those steps."], "structure": {"cell": {"a": 4.985, "c": 3.405}, "sites": [["Pb", "2a", 0, 0, 0], ["O", "4f", 0.3073, 0.3073, 0]], "relaxed_in": "r²SCAN", "starting_structure": "a measured one from the Crystallography Open Database"}, "values": {"volume_in_a_learned_potential_at_its_own_relaxed_structure_in_Å³_per_atom": 14.17, "formation_energy_in_a_learned_potential_at_its_own_relaxed_structures_in_eV_per_atom": -0.968, "energy_above_competing_phases_in_a_learned_potential_at_its_own_relaxed_structures_in_meV_per_atom": -41}, "notes_on_the_results": {"notes": ["Learned potentials relaxed the crystal again, with its symmetry kept, so the structure and all values here come from their relaxations and not from DFT's. They give no moments and no gap. This is PET-MAD's structure.", "Relaxed PbO₂: space group P4_2/mnm, 6 atoms in the primitive cell, 14.17 Å³ per atom, 9.34 g/cm³", "{\"group\": \"P4_2/mnm\", \"cell\": {\"a\": 5.002, \"c\": 3.398}, \"sites\": [[\"Pb\", \"2a\", 0, 0, 0], [\"O\", \"4f\", 0.3079, 0.3079, 0]]}", "Neighbours: Pb has 6 O at 2.18 Å [PbO₆ octahedron, angles 77 to 103°]. O has 3 Pb at 2.18 Å. The shortest Pb–Pb distance is 3.40 Å.", "PET-MAD | r²SCAN | P4_2/mnm | 14.17 | −0.968 | −41 | 3", "PET-OMATPES | r²SCAN | P4_2/mnm | 14.18 | −0.945 | −37 | −1", "PET-OMat | PBE | P4_2/mnm | 14.85 | −0.820 | −12 | −2", "MACE-MPA-0 | PBE | P4_2/mnm | 14.87 | −0.764 | 13 | −7", "Each potential's energies are on its own scale. It relaxed the elements too, and the listed phases that were likeliest to compete: 6 compounds of other formulas and one other structure of this formula. In PET-MAD the energy above these competing phases is −41 meV per atom, which is the height above the mixture. The crystal lies within 5 meV per atom of the lowest other listed structure in that potential, which counts as a tie.", "In PET-MAD and PET-OMATPES, the lowest mixture is 83% Pb₂O₃ (from the Materials Project, space group P2_1/c) and 17% elemental O (based on a solid in space group C2/m), by atoms. In PET-OMat, it is 78% Pb₃O₄ (from the Materials Project, space group P4_2/mbc) and 22% elemental O (based on a solid in space group C2/m), by atoms. In MACE-MPA-0, it is 78% Pb₃O₄ (from the Materials Project, space group P4_2/mbc) and 22% elemental O (based on a solid in space group Cmmm, relaxed from C2/m), by atoms. In each potential, the formula's lowest other listed structure is PbO₂ (from the Materials Project, space group Pbcn).", "Relaxing the crystal took 9 steps in PET-MAD, 8 steps in PET-OMATPES (from PET-MAD's result), 9 steps in PET-OMat and 10 steps in MACE-MPA-0."]}, "run_times": {"this_calculation": ["The learned potentials MACE-MPA-0, PET-MAD, PET-OMat and PET-OMATPES, relaxation in each, 13 runs: from 20 s (6 atoms) to 65 s (64 atoms) on 4 vCPUs, summing to 7.5 min."]}}